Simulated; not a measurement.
{"formula": "Tm2Ni2Sn", "space_group": "P4/mbm", "property": "phonon-limited electrical resistivity", "method": {"name": "Harmonic phonons and their coupling to the electrons by linear response in r²SCAN, without spin–orbit coupling, and then the Boltzmann equation, whose result our own script scales to the converged plasma energy", "program": "our DFT code", "known_error": "In our tests it gave 0.35 to 1.6 times the measured resistivities of 37 compounds, and typically 0.85 times, but no crystal in those tests has 4f moments."}, "notes": ["The mesh of phonons stands for a supercell 12 Å wide. The electrons' smearing of 0.4 eV, with which the phonons were calculated, can hide a weak charge-density wave. For the sums over the Fermi surface, the phonons and their coupling were interpolated onto a much denser mesh.", "The resistivity that is given without an axis is the inverse of the conductivity's mean over directions, the mean free path is a mean too, and the plasma energy a root mean square.", "Spin fluctuations are left out, and if they are strong here they would add to the resistivity. The 4f moments of Tm, which would scatter the carriers too, are left out.", "In our tests on 20 superconductors, λ in r²SCAN was typically 1.5 times the value inferred from experiment.", "The remaining notes are on the crystal's structure and ground state.", "A real form can lie above another if it is made at high pressure or temperature. DFT can also misrank two forms, as r²SCAN puts rutile above anatase, and hcp Co above bcc.", "Tm is calculated as trivalent, with its 4f electrons held in the core, so their moment and levels are left out. Its PAW file is pslibrary's, regenerated with an added f projector that was set by agreement with VASP.", "The ground state's values with spin–orbit coupling are our DFT code's without it, plus the changes that VASP finds in r²SCAN, since our DFT code can't add it with our PAW files that hold 4f electrons in the core."], "caution": "Some of these results are doubtful; see the notes after them.", "values": {"resistivity_300K_microohm_cm": 25, "resistivity_by_axis_300K_microohm_cm": {"a": 37, "c": 16}, "resistivity_rise_300K_percent_per_K": 0.35, "resistivity_77K_microohm_cm": 4.9, "resistivity_of_8nm_wire_along_best_of_three_axes_300K_microohm_cm": 20, "current_weighted_mean_free_path_300K_nm": 6.0, "drude_lifetime_300K_fs": 10, "electronic_thermal_conductivity_by_wiedemann_franz_300K_W_per_m_K": 29, "plasma_energy_eV": 4.3, "plasma_energy_by_axis_eV": {"a": 3.4, "c": 5.7}, "root_mean_square_fermi_speed_1e6_m_per_s": 0.49, "states_of_both_spins_at_fermi_level_per_eV_per_atom": 0.55, "electron_phonon_coupling_lambda": 0.39, "transport_electron_phonon_coupling": 0.4, "phonon_energy_below_which_half_of_the_transport_coupling_lies_meV": 13, "phonon_energy_below_which_half_of_the_resistivity_at_77K_lies_meV": 11}, "structure": {"cell": {"a": 7.244, "c": 3.574}, "sites": [["Tm", "4g", 0.1726, 0.6726, 0], ["Ni", "4h", 0.3792, 0.8792, 0.5], ["Sn", "2b", 0, 0, 0.5]], "relaxed_in": "r²SCAN", "starting_structure": "a calculated one from the Materials Project"}, "ground_state": {"method": "r²SCAN", "program": "our DFT code", "energy_above_hull_meV_per_atom": 18, "magnetic_order_without_4f_moments": "none"}, "notes_on_the_results": {"notes": ["In μΩ cm, the resistivity is 1207 times the transport coupling, λ_tr, over the square of the plasma energy in eV, times 0.98 for how fully 300 K excites the phonons, and times 0.98 for the rest: the current favours the states that scatter least, and the bands change within kT of the Fermi level. The rise with temperature and the value at 77 K are by Ziman's formula, which at 77 K lay 10 to 80% above the full Boltzmann equation in our tests.", "The wire is a square one along c, the best of three directions at right angles, whose walls scatter every electron diffusely. Wires in other directions may differ: in our two tests on cubic metals, they gave up to 7% more in NiAl, and about twice as much in ReO₃.", "The mean free path isn't scaled to the converged plasma energy, and its convergence with the mesh for the Fermi surface wasn't checked. With an eighth of the points on the mesh for the Fermi surface, the resistivity comes out within 1%, and the wire's differs by 1%. The full mesh's density of states is within 3% of the converged one. The phonons' own mesh wasn't refined. At q = (0.5, 0, 0) and q = (0.5, 0, 0.5) in the reciprocal axes of the cell that is given, where a distortion would double the primitive cell, the phonons are merely interpolated, so an instability there could be missed.", "The remaining notes are on the crystal's structure and ground state.", "The crystal lies 18 meV per atom above another structure of this formula, one built by analogy with a form of Tm₂Ni₂Pb, in space group Cmmm."]}, "run_times": {"this_property": ["Our DFT code, r²SCAN single point, 2 runs (10 atoms): 12 s (72 k-points) and 24 s (448 k-points) on 4 vCPUs.", "Our DFT code, r²SCAN relaxation (10 atoms, 192 k-points, 2 steps): 21 s on 4 vCPUs (AMD EPYC).", "Our DFT code, r²SCAN DFPT electron–phonon coupling with its ground state, Boltzmann resistivity and Eliashberg equations (10 atoms, 216 k-points, 8-point q-mesh, 4,096-point fine k- and q-mesh): 61 min on 60 vCPUs (Intel Xeon).", "Together these used 61 vCPU-hours."]}}